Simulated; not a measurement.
{"formula": "Ba8SrPt4", "space_group": "C2/m", "property": "Bader charges", "method": {"name": "r²SCAN, with Bader's analysis of the density", "program": "our DFT code", "known_error": "In our tests on over 100 crystals, our DFT code's and VASP's mean charges of an element differed by 0.01 e in the median, and by about 0.3 e at most, in perchlorates, where our DFT code's match a calculation with all the electrons."}, "notes": ["A Bader charge is not an oxidation state: in a salt it's usually smaller, and in an alloy it also counts how the atoms share the space.", "Our own script averages the atoms' charges, and gives any maximum of the density on a bond between two like atoms of a non-metal or metalloid to those atoms.", "Electrons between the atoms, as in an electride, count as an atom's unless the density has a maximum there.", "The values leave out spin–orbit coupling."], "values": {"mean_charges_e": {"Ba": 1.0, "Sr": -0.79, "Pt": -1.79}, "mean_basin_volumes_Å3": {"Ba": 39.5, "Sr": 98.2, "Pt": 45.6}}, "structure": {"cell": {"a": 22.536, "b": 4.604, "c": 15.458, "beta": 131.91}, "sites": [["Ba", "4i", 0.04, 0, 0.7334], ["Ba", "4i", 0.2913, 0, 0.9336], ["Ba", "4i", 0.336, 0, 0.6518], ["Ba", "4i", 0.3585, 0, 0.3994], ["Sr", "2a", 0, 0, 0], ["Pt", "4i", 0.148, 0, 0.4696], ["Pt", "4i", 0.3356, 0, 0.1746]], "relaxed_in": "r²SCAN", "starting_structure": "a calculated one from the Alexandria database"}, "ground_state": {"method": "r²SCAN", "program": "our DFT code", "energy_above_hull_meV_per_atom": 27, "magnetic_order": "none"}, "run_times": {"this_property": ["Our DFT code, r²SCAN single point with Bader charges (13 atoms, 180 k-points): 27 s on 16 vCPUs (AMD EPYC)."]}}